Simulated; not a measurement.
{"step": "Al(CH3)ClI* → Al(CH3)Cl* + I*", "face": "D0₂₃-ZrAl₃(110)", "about": "Part of a network of reactions for the thermal atomic layer deposition of ZrAl3 on itself. The slab was cut from the crystal at rev-vdW-DF2's lattice (a = 4.007, c = 17.296 Å), and is 8.6 Å thick, with its lowest 57% of atoms held and Al outermost. In rev-vdW-DF2 it had the lowest surface energy of 26 endings of 5 low-index faces that aren't polar, each in its smallest cell, at chemical potentials midway between those of the film's equilibria with its two neighbouring solids. In rev-vdW-DF2's tests of this slab with Cl, CO and an adatom, a finer k-mesh than the energies' moved an energy of adsorption by up to 0.03 eV (1.9%), a wider cell (where the site was the same) by 0.01 eV (0.7%), and more held layers by 0.05 eV (3.6%), where the percentages are of those energies' mean size. The film is taken to be this form of the crystal, though it may grow in another, or be amorphous.", "method": "Plane-wave PAW DFT in our DFT code. rev-vdW-DF2 made the structures and vibrations, from starts that learned potentials proposed, and r²SCAN+rVV10, optB88-vdW and RPBE are single points on those structures. optB88-vdW is close kin to rev-vdW-DF2, so their agreement shows little, and RPBE has no dispersion, so it binds large fragments too weakly. A star marks what is adsorbed. Each fragment is alone in its cell on a clean face, where a film that grows is crowded and rough. Energies are electronic, with no zero-point energy unless they say so. The slab is Al66Zr18, with its lowest 48 atoms held, in a cell of 1.47 nm² by 25 Å, with a dipole correction. Its k-mesh is 2×2 shifted for structures and 3×3 shifted for energies, which are extrapolated from a Gaussian smearing of 0.2 eV. Each energy had a search for lower electronic states. rev-vdW-DF2's also tested for a magnet, and the other methods have spin only where it found one. Wavenumbers are with the slab held still, so by the reduced mass the stretch of a bond to one of its atoms is too low, by up to about half where that atom is much the lighter. Reactants and products are each at their lowest found, and apart, from runs that aren't among those timed here. Free molecules and solids were relaxed in rev-vdW-DF2 too, in cells and meshes of their own, and each method has one cutoff for them and the slab. Atoms count as bonded within 1.22 times the sum of their covalent radii plus 0.1 Å, and hollows of different stacking aren't told apart.", "search": "The learned potential PET-MAD began 18 scans and 40 guesses with the bonds half made, and refined the lowest, which it also tried at 24 other places. Another learned potential climbed from 32 copies of the lowest tops. DFT tried 3 of the lowest paths, and a lower one may exist. Moves between sites and conformers are taken to be faster than the step. One calculator jumped between all these structures, which is the likely cause of any warning on its trajectory's energy.", "known_errors": ["Against 15 barriers of small molecules on Ru, Rh, Ir and NiAl, derived from measurements (three are those of functionals that match molecular beams, one of them RPBE), the mean absolute error was 0.41 eV (46% of the mean size) in rev-vdW-DF2, 0.50 (55%) in r²SCAN+rVV10, 0.35 (39%) in optB88-vdW and 0.16 (18%) in RPBE. On average rev-vdW-DF2 put the 7 from the gas 0.56 eV (77%) too low, the 5 splittings on the surface 0.29 eV (31%) too low and the 3 recombinations 0.28 eV (22%) too high. In rev-vdW-DF2, 29 differences between them of over 0.2 eV (0.87 on average) were 58% off, and 86% had the right sign. So rev-vdW-DF2 missed our pass mark (0.2 eV and 25%, with differences under 50% off and 85% right in sign). RPBE met it. Trends between faces are barely tested. No measured case had a halogen, a precursor or a large ligand, or was on Mo or a silicide.", "In all 26 whole reactions that were checked against tabulated enthalpies (of metal halides, carbonyls and RuO₄), all four methods put the way from the gaseous precursor to the film too far uphill, by a mean 1.6 to 1.9 eV a molecule (47% to 57% of the mean size). Their spread doesn't show this error, and how it's shared among the steps is unknown.", "A random 162 steps were searched again on PET-MAD alone, about three times as hard and from another seed. In rev-vdW-DF2 its top was over 0.1 eV lower (about 14% of a typical barrier) in 24, and that much higher in 11. Only 10 of the lower ones were converged saddles that lead to the products, and those were at most 0.5 eV lower.", "As a test of the program alone, VASP made r²SCAN+rVV10 single points on the same structures for 1099 steps of smaller fragments without spin. Its barriers differed from our DFT code's by a mean 0.004 eV (0.6% of their mean size), and by at most 0.03."], "outcome": "On the lowest proposed path DFT found no saddle, and its start relaxed straight to the products. The top is no stationary point: DFT relaxed it with its reacting coordinates held where PET-MAD's path was highest, and with springs on any other bond within the adsorbate that was about to part.", "top_above_the_reactants_eV": {"rev-vdW-DF2": -0.09, "r²SCAN+rVV10": -0.09, "optB88-vdW": -0.07, "RPBE": -0.08, "range": "0.02 eV, of values near zero (0.02 eV without RPBE)"}, "top_above_the_free_molecule_eV": {"rev-vdW-DF2": -2.1, "r²SCAN+rVV10": -2.21, "optB88-vdW": -2.06, "RPBE": -1.2, "range": "1.01 eV, 53% of their mean size (0.15 eV without RPBE)", "signs": "agree"}, "reaction_energy_eV": {"rev-vdW-DF2": -0.18, "r²SCAN+rVV10": -0.19, "optB88-vdW": -0.16, "RPBE": -0.28, "range": "0.12 eV, 59% of their mean size (0.03 eV without RPBE)", "signs": "agree"}, "rates": {"about": "By transition-state theory, at kT/h over the highest in free energy of the top and the two sides, with no tunnelling, diffusion or count of equivalent paths. Where two fragments meet, a constant is per site, and is to be multiplied by both coverages. The adsorbate's atoms vibrate harmonically on a rigid slab, with imaginary modes and those under 50 cm⁻¹ raised to that, which understates the entropy of what is loosely bound.", "°C": [200, 300, 400], "forward": {"rev-vdW-DF2_zero_point_change_to_the_top_eV": 0.0, "rev-vdW-DF2_prefactor_over_the_top_at_300_°C_per_s": "1.5e+12", "log10_rate_constant_per_s": {"rev-vdW-DF2": [13.0, 13.0, 12.9], "r²SCAN+rVV10": [13.0, 13.0, 12.9], "optB88-vdW": [12.9, 12.8, 12.7], "RPBE": [13.0, 12.9, 12.8], "range": [0.1, 0.2, 0.2], "range_without_RPBE": [0.1, 0.2, 0.2]}}, "backward": {"rev-vdW-DF2_zero_point_change_to_the_top_eV": 0.0, "rev-vdW-DF2_prefactor_over_the_top_at_300_°C_per_s": "7.8e+11", "log10_rate_constant_per_s": {"rev-vdW-DF2": [10.7, 11.0, 11.2], "r²SCAN+rVV10": [10.6, 11.0, 11.1], "optB88-vdW": [10.9, 11.1, 11.2], "RPBE": [9.7, 10.1, 10.4], "range": [1.2, 1.0, 0.8], "range_without_RPBE": [0.3, 0.1, 0.1]}}, "from_the_gas": {"about": "Of an ideal gas that is trapped at every collision, and then either leaves or takes this step, on 15 sites a nm².", "collisions_per_site_and_s_at_10_Pa": [5600.0, 5100.0, 4700.0], "log10_chance_per_collision": {"rev-vdW-DF2": [0.0, 0.0, 0.0], "r²SCAN+rVV10": [0.0, 0.0, 0.0], "optB88-vdW": [0.0, 0.0, 0.0], "RPBE": [0.0, 0.0, 0.0], "range": [0.0, 0.0, 0.0], "range_without_RPBE": [0.0, 0.0, 0.0]}}}, "in_rev-vdW-DF2": {"apart": {"Al(CH3)ClI*": "Al to 4 Al and 1 Zr; Cl to 1 Al; I to 1 Al", "Al(CH3)Cl*": "Al to 4 Al and 1 Zr; Cl to 1 Al", "I*": "I to 2 Al"}, "along_the_path": {"top": {"eV_against_the_top_on_the_structures_mesh": 0.0, "parting_Al1–I7_Å": 3.01, "bonded": "Al to 3 Al and 1 Zr; Cl to 1 Al; I to 1 Al"}, "after": {"eV_against_the_top_on_the_structures_mesh": -0.13, "parting_Al1–I7_Å": 3.83, "bonded": "Al to 4 Al and 1 Zr; Cl to 1 Al; I to 2 Al"}}, "at_the_top": {"bonds_to_the_slab_Å": {"Al1–Zr(s)": [2.88], "Al1–Al(s)": [2.89, 2.99, 3.12], "Cl6–Al(s)": [2.37], "I7–Al(s)": [2.71]}, "own_bonds_Å": {"Al1–C2": 1.97, "C2–H3": 1.1, "C2–H4": 1.1, "C2–H5": 1.1, "Al1–Cl6": 2.37, "Al1–I7": 3.01}, "bader_charge_e": -1.07, "bader_charges_e": {"Al1": 1.22, "C2": -0.71, "H3": -0.01, "H4": 0.01, "H5": -0.01, "Cl6": -0.89, "I7": -0.69}, "work_function_eV": {"clean": 4.21, "with_it": 4.42}, "d_band_centre_of_the_bonded_atoms_when_clean_eV": 1.24, "largest_move_of_a_slab_atom_Å": 0.14, "wavenumbers_cm-1": "12i 35 60 80 93 102 111 127 155 175 206 293 600 633 647 1171 1386 1391 2921 2991 3010", "structure_Å": "Al1 0.00 0.00 1.42; C2 1.08 0.67 2.93; H3 1.29 1.75 2.79; H4 0.53 0.56 3.88; H5 2.04 0.15 3.03; Cl6 -2.20 0.46 2.17; I7 -0.17 -2.80 2.53; Zr(s) 0.20 0.04 -1.46; Al(s) 2.73 -0.43 -0.03; Al(s) 0.76 -2.41 0.01; Al(s) -2.46 0.58 -0.18"}}, "notes": ["Another path has a saddle in rev-vdW-DF2, at +0.20 eV from this top.", "No barrier was sought between the gas and its adsorbed state.", "In rev-vdW-DF2, r²SCAN+rVV10, optB88-vdW, RPBE the top lies below the reactants or the products, so the barrier is only the rise to the higher of those."], "run_times": ["a search for a fragment's poses with the learned potential PET-MAD (91 atoms): 874 s on 16 vCPUs (Intel Xeon).", "a search for a step's saddles with the learned potential PET-MAD (91 atoms): 585 s on 16 vCPUs (AMD EPYC).", "rev-vdW-DF2 search for a saddle and its ends in our DFT code, with the learned potential PET-MAD choosing the steps (91 atoms): 475 s on 16 vCPUs (AMD EPYC).", "rev-vdW-DF2 relaxation of a slab in our DFT code (84 atoms): 34 s on 16 vCPUs (Intel Xeon).", "rev-vdW-DF2 single point on a slab in our DFT code, with a search for lower electronic states, 3 runs (84 to 91 atoms): 63 to 379 s each on 16 vCPUs (AMD EPYC, Intel Xeon).", "r²SCAN+rVV10 single point on a slab in our DFT code, with a search for lower electronic states, 2 runs (84 to 91 atoms): 98 to 99 s each on 16 vCPUs (AMD EPYC).", "optB88-vdW single point on a slab in our DFT code, with a search for lower electronic states, 2 runs (84 to 91 atoms): 49 to 56 s each on 16 vCPUs (AMD EPYC).", "RPBE single point on a slab in our DFT code, with a search for lower electronic states, 2 runs (84 to 91 atoms): 31 to 33 s each on 16 vCPUs (AMD EPYC).", "searches for saddles and their ends with a learned potential, and not DFT (91 atoms): 20 s on one shared H100.", "rev-vdW-DF2 force constants of an adsorbate by finite differences in our DFT code, 2 runs (91 atoms): 439 to 891 s each on 16 vCPUs (Intel Xeon)."]}